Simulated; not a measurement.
{"formula": "Mg2NbVO6", "space_group": "R3", "property": "infrared spectrum", "method": {"name": "r²SCAN+U (U = 1 eV on V), from the harmonic vibrations at Γ and the Born charges, with those charges from Berry phases, and with the electronic permittivity in HSE06", "program": "dft", "known_error": "In our tests of r²SCAN on 200 measured infrared and Raman lines of 41 crystals, half of the frequencies were within 1.6% and nine in ten within 7%, soft ones worst, but no intensity was compared with a measurement; none of those tests was on a magnet."}, "notes": ["In our tests HSE06's electronic permittivity was 5% below the measured one in MnO, and 7 to 25% below PBEsol+U's in four oxides.", "By symmetry, the optical modes are 9A + 9E, seen in both Raman and infrared spectra.", "Only a few kinds of bond are examined in naming a mode's motion, so it may also stretch others.", "The magnetic order has less symmetry than the atoms, and the modes are averaged over its domains, so any splitting that it causes is left out.", "The lines are at their harmonic, transverse frequencies. Stability away from Γ wasn't calculated. Intensities are areas, averaged over directions and for a mole of the formula as it's written. A relative one has the largest as 100. Brackets give the direction of the field that is absorbed. Only the main shares of the kinetic energy are given.", "The remaining notes are on the crystal's structure and ground state.", "In our tests on oxides, the gap in r²SCAN with a U missed measured ones by 0.5 eV on average, and was about as often too wide as too narrow.", "r²SCAN+U can choose the wrong magnetic order, or give one to a crystal that really has none."], "structure": {"cell": {"a": 5.138, "c": 13.877}, "sites": [["Mg", "3a", 0, 0, 0], ["Mg", "3a", 0, 0, 0.4945], ["Nb", "3a", 0, 0, 0.2069], ["V", "3a", 0, 0, 0.7071], ["O", "9b", 0.0396, 0.3485, 0.2728], ["O", "9b", 0.042, 0.6856, 0.7743]], "relaxed_in": "r²SCAN+U (U = 1 eV on V)", "starting_structure": "a calculated one from the Alexandria database"}, "values": {"infrared_active_lines": 18, "strongest_line_cm-1": 205, "its_intensity_km_per_mol": 2474, "total_intensity_km_per_mol": 12282, "highest_polar_longitudinal_frequency_cm-1": 808, "lines": [{"frequency_cm-1": 205, "symmetry": "E (⊥ c)", "relative_intensity": 100, "raman_active": true, "kinetic_energy": "O 42%, Nb 35%, V 19%"}, {"frequency_cm-1": 210, "symmetry": "A (∥ c)", "relative_intensity": 5, "raman_active": true, "kinetic_energy": "Mg 57%, Nb 32%"}, {"frequency_cm-1": 255, "symmetry": "E (⊥ c)", "relative_intensity": 15, "raman_active": true, "kinetic_energy": "O 62%, Mg 27%"}, {"frequency_cm-1": 263, "symmetry": "A (∥ c)", "relative_intensity": 69, "raman_active": true, "kinetic_energy": "O 56%, V 37%"}, {"frequency_cm-1": 280, "symmetry": "E (⊥ c)", "relative_intensity": 6, "raman_active": true, "kinetic_energy": "O 93%"}, {"frequency_cm-1": 303, "symmetry": "A (∥ c)", "relative_intensity": 13, "raman_active": true, "kinetic_energy": "Mg 67%, O 17%, V 16%"}, {"frequency_cm-1": 317, "symmetry": "E (⊥ c)", "relative_intensity": 13, "raman_active": true, "kinetic_energy": "Mg 51%, O 24%, V 17%"}, {"frequency_cm-1": 357, "symmetry": "E (⊥ c)", "relative_intensity": 22, "raman_active": true, "kinetic_energy": "O 42%, V 31%, Mg 27%"}, {"frequency_cm-1": 371, "symmetry": "A (∥ c)", "relative_intensity": 1, "raman_active": true, "kinetic_energy": "O 58%, Mg 28%"}, {"frequency_cm-1": 404, "symmetry": "E (⊥ c)", "relative_intensity": 49, "raman_active": true, "kinetic_energy": "Mg 52%, O 36%"}, {"frequency_cm-1": 412, "symmetry": "A (∥ c)", "relative_intensity": 0, "raman_active": true, "kinetic_energy": "O 60%"}, {"frequency_cm-1": 441, "symmetry": "E (⊥ c)", "relative_intensity": 60, "raman_active": true, "kinetic_energy": "O 81%"}, {"frequency_cm-1": 445, "symmetry": "A (∥ c)", "relative_intensity": 11, "raman_active": true, "kinetic_energy": "O 82%"}, {"frequency_cm-1": 522, "symmetry": "A (∥ c)", "relative_intensity": 15, "raman_active": true, "kinetic_energy": "O 93%"}, {"frequency_cm-1": 524, "symmetry": "E (⊥ c)", "relative_intensity": 19, "raman_active": true, "kinetic_energy": "O 92%"}, {"frequency_cm-1": 545, "symmetry": "A (∥ c)", "relative_intensity": 42, "raman_active": true, "kinetic_energy": "O 97%", "motion": "stretches Nb–O"}, {"frequency_cm-1": 596, "symmetry": "E (⊥ c)", "relative_intensity": 56, "raman_active": true, "kinetic_energy": "O 95%", "motion": "stretches Nb–O"}, {"frequency_cm-1": 768, "symmetry": "A (∥ c)", "relative_intensity": 2, "raman_active": true, "kinetic_energy": "O 99%", "motion": "stretches Nb–O and V–O"}]}, "ground_state": {"method": "r²SCAN+U", "program": "dft", "energy_above_hull_meV_per_atom": 39, "magnetic_order": "antiferromagnetic"}, "notes_on_the_results": {"notes": ["The Born charges, as means over directions and each element's atoms, are 2.12 for Mg, 6.81 for Nb, 4.09 for V and −2.52 for O. A line's dipole needn't follow from the mean Born charges, since their principal values run from −4.31 to −1.50 for O."]}, "run_times": {"this_property": ["r²SCAN+U finite-difference Γ-point phonons with their ground state (20 atoms, 72 k-points, spin-polarised): 37 min on 16 vCPUs (Intel Xeon).", "r²SCAN+U single point with Berry-phase polarisation, 61 runs (20 atoms, 144 k-points, spin-polarised): 36 s to 2.0 min each on 16 vCPUs, summing to 57 min.", "HSE06 single point (20 atoms, 24 k-points, spin-polarised): 4.7 min on 16 vCPUs (Intel Xeon).", "HSE06 DFPT permittivity and Born charges with their ground state (20 atoms, 24 k-points, further k-points of its own for the field's response, spin-polarised): 6.7 min on 32 vCPUs (Intel Xeon).", "Together these used 30 vCPU-hours."]}}